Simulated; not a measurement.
{"formula": "MgZnTe2", "space_group": "R3m", "property": "refractive index and optical absorption", "method": {"name": "r²SCAN+rVV10 by independent particles, moved to HSE06's gap, without excitons, local fields, phonons or spin–orbit coupling", "program": "dft", "known_error": "In our tests on 54 crystals with direct gaps over 1.2 eV, it missed the refractive index measured below the gap by 3% on average, while Abbe numbers were about a quarter too high, and absorption near the edge was often only half the measured."}, "notes": ["If p, d or f levels of Te form a band edge, spin–orbit coupling mixes them, which can shrink the spread between polarisations.", "The onsets share the error of HSE06's gap. In our tests on 150 semiconductors to which it gave 1 to 4 eV, HSE06 missed the measured gap by 0.3 eV on average, and was up to about 1 eV too narrow in ionic ones.", "The remaining notes are on the crystal's structure and ground state.", "The gap in r²SCAN+rVV10 is typically 20 to 30% too narrow, by our tests.", "With spin–orbit coupling a gap in r²SCAN+rVV10 is usually too narrow, so it needn't be nearer the real one than the gap without."], "caution": "Some of these results are doubtful; see the notes after them.", "values": {"refractive_index_at_long_wavelengths": 2.49, "electronic_permittivity": 6.21, "refractive_index_at_589_nm": 2.71, "refractive_index_at_589_nm_by_polarisation": {"across c": 2.73, "along c": 2.67}, "birefringence_at_long_wavelengths": 0.022, "birefringence_at_589_nm": 0.057, "abbe_number": null, "onset_of_direct_absorption_at_1_per_μm_eV": 2.39, "onset_above_band_gap_eV": 0.05, "onset_of_direct_absorption_at_10_per_μm_eV": 3.41, "direct_absorption_at_589_nm_per_μm": 0, "efficiency_of_an_ideal_solar_cell_0.5_μm_thick_by_direct_absorption_percent": 14.1}, "structure": {"cell": {"a": 4.413, "c": 21.85}, "sites": [["Mg", "3a", 0, 0, 0], ["Zn", "3a", 0, 0, 0.4994], ["Te", "3a", 0, 0, 0.1277], ["Te", "3a", 0, 0, 0.6202]], "relaxed_in": "r²SCAN+rVV10", "starting_structure": "a calculated one from the Alexandria database"}, "ground_state": {"method": "r²SCAN+rVV10", "program": "dft", "energy_above_hull_meV_per_atom": 24, "magnetic_order": "none"}, "notes_on_the_results": {"notes": ["Every transition is moved up by 0.45 eV, which makes the least direct gap 2.34 eV, as in HSE06. That is also its band gap.", "The transition across r²SCAN+rVV10's least direct gap, at Γ, is allowed: its Kane energy 2|p|²/m is 7.18 eV, as a mean over polarisations (11 across c and 0.00 along c). That is summed over the 2 transitions within about 0.03 eV of the lowest. Another strong transition lies only 0.08 eV higher, and isn't counted.", "Some polarisation reaches 1 per μm at 2.36 eV, and at 2.47 eV all of them do, a spread of 0.11 eV. By axis, it is first reached at 2.36 eV across c and 2.47 eV along c.", "Up to 9 eV, the mean ε₂, smoothed, has peaks of 15 at 5.1 eV and 10 at 6.6 eV.", "The mean index rises by 0.2161 from 656 to 486 nm, for an Abbe number of 7.9, which doesn't count, since the crystal absorbs at or near those wavelengths.", "Sunlight (AM1.5G) offers 8.4 mA/cm² above the band gap of 2.34 eV, of which a film 500 nm thick on a mirror, with no reflection at its front, absorbs 7.5. With only the radiative loss of a perfect absorber with that gap, a film's efficiency would be 14.1%.", "Spin–orbit coupling, which is left out, narrows the least direct gap by 0.30 eV, and may move the onsets by as much. The absorption at 589 nm could then be much stronger.", "The remaining notes are on the crystal's structure and ground state.", "Another structure of this formula, one from Alexandria in space group I-42d, lies 9 meV per atom below the crystal."]}, "run_times": {"this_property": ["HSE06 single point with band energies (4 atoms, 108 k-points, bands at 1 k-point): 10 s on 16 vCPUs (AMD EPYC).", "r²SCAN+rVV10 single point with independent-particle optics, 2 runs (4 atoms, 196 k-points): 15 s (1 k-point for the optics, 9 empty bands) and 2.9 min (23 empty bands) on 4 vCPUs (AMD EPYC).", "Together these used 15 vCPU-minutes."]}}